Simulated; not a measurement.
{"formula": "Y5IrAu2", "space_group": "Pbam", "property": "electric field gradients and quadrupole couplings", "method": {"name": "r²SCAN", "program": "dft", "known_error": "These runs use's own PAW data, which differ from the ground state's."}, "notes": ["The gradients are for atoms at rest. Vzz is the tensor's principal value of largest size. A coupling is the size of eQVzz/h, for the isotope's tabulated quadrupole moment Q (Stone, IAEA, INDC(NDS)-0833, 2021). A site's number counts its element's sites in the structure's order.", "Spin–orbit coupling is left out, which can move the gradients at and beside Ir and Au. In our tests it moved some heavy elements' by next to nothing, and Bi's in Bi₂Se₃ by over half."], "caution": "Some of these results are doubtful; see the notes after them.", "structure": {"cell": {"a": 7.33, "b": 11.695, "c": 4.72}, "sites": [["Y", "2a", 0, 0, 0], ["Y", "4g", 0.1544, 0.2955, 0], ["Y", "4h", 0.1798, 0.5863, 0.5], ["Ir", "2c", 0, 0.5, 0], ["Au", "4h", 0.0645, 0.8374, 0.5]], "relaxed_in": "r²SCAN", "starting_structure": "a calculated one from the Alexandria database"}, "values": {"sites": {"Y1": {"Vzz_1e21_V_per_m2": 6.66, "asymmetry": 0.15}, "Y2": {"Vzz_1e21_V_per_m2": 3.96, "asymmetry": 0.78}, "Y3": {"Vzz_1e21_V_per_m2": 3.75, "asymmetry": 0.92}, "Ir": {"Vzz_1e21_V_per_m2": 45.6, "asymmetry": 0.5, "isotope": "191Ir", "quadrupole_coupling_size_MHz": 901, "highest_NQR_line_MHz": 469}, "Au": {"Vzz_1e21_V_per_m2": -26.9, "asymmetry": 0.46, "Vzz_axis": "along c", "isotope": "197Au", "quadrupole_coupling_size_MHz": 356, "highest_NQR_line_MHz": 184}}}, "ground_state": {"method": "r²SCAN", "program": "dft", "energy_above_hull_meV_per_atom": 13, "magnetic_order": "none"}, "notes_on_the_results": {"notes": ["By Löwdin's projections in the DFT code, Au's d orbitals hold 9.57 electrons, and dxy + dx²−y² − (dxz + dyz)/2 − dz² is +0.02, with z along the axis of Vzz. These counts move charge from anions to cations, so they compare only between sites with like neighbours, and to about 0.03 electron. A positive imbalance makes Vzz more positive, but uneven p orbitals, which aren't counted, often outweigh it.", "The gradient at Au is less sure than the known error says. Those of linear gold(I) were 11 to 38% too small, and those of square-planar gold(III) up to 1.9 mm/s off, most of all where the measured one is near zero.", "The gradient at Ir is less sure than the known error says.", "At Y1, Y2, Y3 and Ir, a coarser mesh of k-points may change the gradient by up to a quarter, or by 0.04 × 10²¹ V/m² where it is small.", "Where the asymmetry is near 1, Vzz's sign and axis say little.", "The remaining notes are on the crystal's structure and ground state.", "Another structure of this formula, one built by analogy with a form of Ce₅IrGe₂, in space group Pnma, lies 13 meV per atom below the crystal."]}, "run_times": {"this_property": ["r²SCAN single point with electric field gradients (16 atoms, 462 k-points): 80 s on 4 vCPUs (Intel Xeon).", "r²SCAN single point with electric field gradients on a coarser k-mesh as a check (16 atoms, 210 k-points): 1.8 min on 4 vCPUs (Intel Xeon).", "r²SCAN single point (16 atoms, 210 k-points): 38 s on 16 vCPUs (Intel Xeon).", "Together these used 22 vCPU-minutes."]}}